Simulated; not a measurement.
{"formula": "Bi2Te2O7", "space_group": "C2/m", "property": "Seebeck coefficient against doping and temperature", "of": {"carriers": "holes"}, "method": {"name": "Boltzmann equation at a constant relaxation time, on HSE06's bands with spin–orbit coupling, as our own script fitted them to its levels and r²SCAN's", "program": "The DFT code and BoltzTraP2 26.3.1", "known_error": "In our only tests with gaps over 1 eV in r²SCAN, on three oxides and TiCoSb, whose gaps reach 2.2 eV, it fell short of all 14 measured coefficients, typically by a third."}, "notes": ["BoltzTraP2 interpolated the bands from 319 k-points that symmetry leaves distinct, and misses further points near the edges by about 1 meV.", "Each mass is that of one parabolic band with as many holes and the same conductivity or Seebeck coefficient.", "The values without an axis are for grains of all orientations side by side. In so low a symmetry the axes are the conductivity's principal ones, which are found anew at each doping and temperature.", "While one sign of carrier conducts, the coefficient depends on how the relaxation time changes with energy, and not on its length. The second set of values has scattering in proportion to the density of states, which in doped crystals missed measurements by more, nearly always falling short, and sometimes had the wrong sign.", "The highest power factor is sought among the dopings of 10¹⁷ to 10²¹ per cm³ that give the coefficient the carriers' own sign, and leave the Fermi level within 0.5 eV of the gap.", "Doping only moves the Fermi level in the static crystal's bands, which is crude at 10²¹ per cm³. Phonon drag and polarons are left out, and whether the crystal can be so doped or so heated isn't calculated.", "The remaining notes are on the crystal's structure and ground state.", "With spin–orbit coupling a gap in r²SCAN is usually too narrow, so it needn't be nearer the real one than the gap without."], "structure": {"cell": {"a": 8.161, "b": 7.837, "c": 5.853, "beta": 98.38}, "sites": [["Bi", "4g", 0, 0.277, 0], ["Te", "4i", 0.2463, 0, 0.5756], ["O", "2c", 0, 0, 0.5], ["O", "4i", 0.4999, 0, 0.2273], ["O", "8j", 0.2331, 0.1877, 0.7768]], "relaxed_in": "r²SCAN", "starting_structure": "a calculated one from the Alexandria database"}, "values": {"net_doping_per_cm3": [1e+18, 1e+19, 1e+20, 1e+21], "seebeck_coefficient_microvolt_per_K": {"300 K": [645, 447, 251, 75], "600 K": [712, 513, 315, 122], "900 K": [745, 547, 349, 152]}, "seebeck_coefficient_with_scattering_by_density_of_states_microvolt_per_K": {"300 K": [603, 406, 217, 55], "600 K": [683, 485, 288, 101], "900 K": [721, 522, 324, 130]}, "seebeck_coefficient_by_axis_microvolt_per_K": {"best conducting": {"300 K": [650, 452, 256, 81], "600 K": [720, 522, 324, 133], "900 K": [754, 556, 357, 160]}, "second": {"300 K": [643, 445, 249, 64], "600 K": [699, 500, 302, 102], "900 K": [729, 530, 332, 133]}, "third": {"300 K": [626, 428, 235, 83], "600 K": [717, 518, 322, 143], "900 K": [762, 564, 366, 174]}}, "conductivity_over_relaxation_time_1e18_per_ohm_m_s": {"300 K": [0.018, 0.18, 1.8, 16], "600 K": [0.016, 0.16, 1.6, 14], "900 K": [0.014, 0.14, 1.4, 12]}, "conductivity_over_relaxation_time_by_axis_1e18_per_ohm_m_s": {"best conducting": {"300 K": [0.027, 0.27, 2.7, 25], "600 K": [0.025, 0.25, 2.5, 23], "900 K": [0.023, 0.22, 2.2, 21]}, "second": {"300 K": [0.023, 0.23, 2.3, 19], "600 K": [0.019, 0.19, 1.9, 16], "900 K": [0.015, 0.15, 1.5, 13]}, "third": {"300 K": [0.0049, 0.049, 0.47, 3.7], "600 K": [0.004, 0.04, 0.4, 3.6], "900 K": [0.0037, 0.037, 0.36, 3.4]}}, "fermi_level_below_the_valence_band_top_eV": {"300 K": [-0.13, -0.07, -0.01, 0.1], "600 K": [-0.32, -0.2, -0.07, 0.08], "900 K": [-0.52, -0.34, -0.16, 0.05]}, "conductivity_mass_in_electron_masses": {"300 K": [1.5, 1.5, 1.5, 1.8], "600 K": [1.8, 1.8, 1.8, 2.0], "900 K": [2.0, 2.0, 2.1, 2.3]}, "seebeck_mass_in_electron_masses": {"300 K": [3.2, 3.2, 3.2, 2.6], "600 K": [2.7, 2.7, 2.7, 2.3], "900 K": [2.3, 2.3, 2.3, 2.1]}, "highest_power_factor_over_relaxation_time_1e10_W_per_m_K2_s": {"300 K": 14, "600 K": 24, "900 K": 30}, "doping_at_that_power_factor_per_cm3": {"300 K": 3e+20, "600 K": 5e+20, "900 K": 7e+20}, "seebeck_coefficient_at_that_power_factor_microvolt_per_K": {"300 K": 164, "600 K": 179, "900 K": 184}, "gap_of_these_bands_eV": 3.41}, "ground_state": {"method": "r²SCAN", "program": "dft", "energy_above_hull_meV_per_atom": 52, "magnetic_order": "none"}, "notes_on_the_results": {"notes": ["The bands are r²SCAN's, corrected by a fit to HSE06's own levels at 40 k-points. Near the edges the fit misses a point that is left out of it by about 2 meV, on average.", "The bands have a gap of 3.41 eV, against a gap of 2.72 eV in r²SCAN with spin–orbit coupling.", "Within 0.3 eV of their top, the valence bands have maxima at the zone-boundary point k = (0.5, 0.5, −0.5) (2 valleys). Here k is in the reciprocal axes of the conventional cell. Valleys with a barrier of under 15 meV between them count as one.", "The remaining notes are on the crystal's structure and ground state.", "The crystal lies 52 meV per atom above another structure of this formula, one from the Materials Project in space group Pbcn.", "Without spin–orbit coupling, a wide gap in r²SCAN of an oxide of Bi is typically within about 10% of the measured edge of absorption."]}, "run_times": {"this_property": ["r²SCAN+SOC single point with band energies, 5 runs (11 atoms, 45 k-points): from 8 s (bands at 10 k-points) to 28 s (bands at 99 k-points) on 16 vCPUs (AMD EPYC), summing to 98 s.", "Gaussian-process model of a hybrid's correction to the bands, 3 runs: 1 to 2 s each on 4 vCPUs, summing to 4 s.", "HSE06+SOC single point with band energies, 2 runs (11 atoms, 3×3×3 k-mesh, light settings): 78 s (bands at 18 k-points) and 82 s (bands at 12 k-points) on 16 vCPUs (AMD EPYC).", "BoltzTraP2, band interpolation and Boltzmann transport (11 atoms, 6 bands, 319 irreducible k-points): 5 s on 4 vCPUs (AMD EPYC).", "BoltzTraP2, band interpolation and search for valleys (11 atoms, 6 bands, 319 irreducible k-points): 2 s on 4 vCPUs (Intel Xeon).", "Together these used 70 vCPU-minutes."]}}